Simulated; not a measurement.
{"formula": "Na2Te2O7", "space_group": "Imma", "property": "elastic stiffness", "method": {"name": "r²SCAN, from the stresses under strains of about 1% with the atoms relaxed, at 0 K", "program": "dft", "known_error": "In our tests of r²SCAN on semiconductors and insulators without moments, the bulk modulus was typically 6% from the measured one (167 crystals), and the shear modulus 4%, mostly too high (57)."}, "notes": ["The constants are the independent ones, in Voigt's notation, with x along a and y in the plane of a and b.", "The first three moduli are a polycrystal's, as Hill's means of Reuss's and Voigt's bounds, and they give the sound speeds and the Debye temperature. The hydrostatic bulk modulus is a single crystal's, in the limit of zero pressure. The minimum conductivity is Cahill's estimate of what vibrations alone would carry in the same solid fully disordered, at high temperature, and isn't the crystal's.", "An elastically stable crystal can still have unstable vibrations.", "The values leave out spin–orbit coupling.", "The remaining notes are on the crystal's structure and ground state.", "The gap in r²SCAN is typically 20 to 30% too narrow, by our tests."], "values": {"bulk_modulus_GPa": 112, "shear_modulus_GPa": 81.0, "young_modulus_GPa": 196, "poisson_ratio": 0.21, "elastically_stable": true, "elastic_constants_GPa": {"C11": 270, "C12": 75.5, "C13": 43.2, "C22": 211, "C23": 68.2, "C33": 174, "C44": 89.9, "C55": 70.4, "C66": 96.4}, "density_g_per_cm3": 5.01, "hydrostatic_bulk_modulus_GPa": 110, "bulk_modulus_bounds_GPa": [110, 114], "shear_modulus_bounds_GPa": [79.4, 82.5], "universal_anisotropy_index": 0.23, "bulk_over_shear_modulus": 1.39, "young_moduli_along_x_y_z_GPa": [241, 171, 151], "linear_compressibilities_along_x_y_z_per_TPa": [2.32, 2.57, 4.16], "longitudinal_sound_speed_km_per_s": 6.63, "transverse_sound_speed_km_per_s": 4.02, "mean_sound_speed_km_per_s": 4.44, "debye_temperature_K": 571, "minimum_lattice_thermal_conductivity_W_per_m_K": 1.5}, "structure": {"cell": {"a": 7.251, "b": 10.124, "c": 7.46}, "sites": [["Na", "4a", 0, 0, 0], ["Na", "4c", 0.25, 0.25, 0.25], ["Te", "4b", 0, 0, 0.5], ["Te", "4d", 0.25, 0.25, 0.75], ["O", "4e", 0, 0.25, 0.8406], ["O", "8h", 0, 0.0815, 0.2816], ["O", "16j", 0.2069, 0.1208, 0.5689]], "relaxed_in": "r²SCAN", "starting_structure": "a calculated one from the Materials Project"}, "ground_state": {"method": "r²SCAN", "program": "dft", "energy_above_hull_meV_per_atom": 0, "magnetic_order": "none"}, "run_times": {"this_property": ["r²SCAN relaxation in a fixed cell for the elastic constants, 4 runs (22 atoms, 4×4×4 k-mesh): from 9 s (2 steps) to 15 s (4 steps) on 16 vCPUs (AMD EPYC), summing to 53 s.", "r²SCAN relaxation in a fixed cell for the elastic constants, 2 runs (22 atoms, 4×4×4 k-mesh, 5 steps): 3 s each on one H100 GPU.", "r²SCAN relaxation in a fixed cell for the elastic constants (22 atoms, 4×4×4 k-mesh, 5 steps): 1.7 min on 4 vCPUs (Intel Xeon Platinum 8259CL).", "Together these used 21 vCPU-minutes and 7 s of an H100."]}}